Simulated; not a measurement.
{"formula": "TlAgPuCl5", "space_group": "C2/c", "property": "magnetic ground state among collinear orders", "method": {"name": "r²SCAN+U (U = 1 eV on Pu)", "program": "dft", "known_error": "Our tests don't give its error for the magnetic order of a compound of Np or Pu, and it can choose the wrong order, or give one to a crystal that really has none."}, "notes": ["The moments are spins alone, and a site's is that within a sphere whose radius is about 0.4 of its atom's shortest bond.", "The values with spin–orbit coupling rest on a further run, with no atom moved and the spins started along c. All the others leave it out. A small change in an actinide's spin doesn't show that the coupling matters little.", "The moments on plutonium are the spins alone, without the orbital moment, which opposes the spin and is usually as large or larger. The real moments on plutonium, and their order, may be quite different, or they may vanish. With five 5f electrons plutonium's real moment is about 1 μB at most, and with six it is zero, so a larger spin here doesn't mean a larger real moment.", "With spin–orbit coupling a gap in r²SCAN+U is usually too narrow, so it needn't be nearer the real one than the gap without."], "caution": "Some of these results are doubtful; see the notes after them.", "values": {"magnetic_order": "ferromagnetic", "kind_of_order_is_decided_in_this_method": false, "net_moment_μB_per_formula_unit": 5.0, "magnetisation_T": 0.24, "site_moments_μB": {"Pu": 4.71}, "with_spin_orbit": {"sizes_of_spin_moments_μB": {"Pu": 4.56}, "net_spin_moment_μB_per_formula_unit": 4.86}, "without_it_on_the_same_k_points": {"sizes_of_spin_moments_μB": {"Pu": 4.71}, "net_spin_moment_μB_per_formula_unit": 5.0}, "list_of_orders": [{"order": "spins opposed in none of the Pu–Pu pairs at 4.96 Å and half at 7.44 Å", "energy_meV_per_magnetic_atom": -0.1}, {"order": "parallel spins", "energy_meV_per_magnetic_atom": 0}, {"order": "spins opposed in none of the Pu–Pu pairs at 4.96 Å and all at 7.44 Å", "energy_meV_per_magnetic_atom": 0.3}, {"order": "spins opposed in half of the Pu–Pu pairs at 4.96 Å and all at 7.44 Å", "energy_meV_per_magnetic_atom": 1.0}, {"order": "spins opposed in all of the Pu–Pu pairs at 4.96 Å and all at 7.44 Å", "energy_meV_per_magnetic_atom": 2.2}]}, "structure": {"cell": {"a": 8.638, "b": 12.125, "c": 9.927, "beta": 107.85}, "sites": [["Tl", "4e", 0, 0.3688, 0.25], ["Ag", "4e", 0, 0.6671, 0.25], ["Pu", "4a", 0, 0, 0], ["Cl", "4e", 0, 0.1007, 0.25], ["Cl", "8f", 0.1304, 0.1934, 0.6173], ["Cl", "8f", 0.1889, 0.4319, 0.9681]], "relaxed_in": "r²SCAN+U (U = 1 eV on Pu)", "starting_structure": "a calculated one from the Alexandria database"}, "ground_state": {"method": "r²SCAN+U", "program": "dft", "energy_above_hull_meV_per_atom": 53}, "notes_on_the_results": {"notes": ["By their coarse meshes of k-points, the list's energies can be several meV off.", "The magnetic order is undecided, since the lowest states are too close to rank with confidence. One of them has opposed spins and no net moment, and the values are for another.", "This is the lowest state found from 11 collinear starts. The list's distances and energies, per Pu, are from rougher runs with fewer k-points, on the structure relaxed from parallel spins. With the full k-points, and relaxed only where that promised a gain, the best other state lies 0.1 meV per Pu higher. In the rougher runs, an opposed order at +2.2 meV per Pu has a gap in r²SCAN+U that is 0.06 eV wider than parallel spins'. The list leaves out further states, from +1.3 up.", "The electrons with a U may settle in several states, and this is the lowest that a search found in this cell."]}}